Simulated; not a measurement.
{"formula": "La3CoRh", "space_group": "P2_1/m", "property": "magnetic ground state among collinear orders", "method": {"name": "r²SCAN", "program": "dft", "known_error": "On metals of V to Ni other than oxides and halides in our tests, it told rightly whether a magnet has a net moment or is an antiferromagnet in 82 of 96, made strong magnets' net moments 14% too large on average, and gave moments to 13 of 22 that have no magnetic order. Its competing phases and elements may have used any of our builds. Put on one zero, their energies agreed within 0.13 meV per atom in nine of ten, but about one magnetic run in fifty ended in another state."}, "notes": ["The moments are spins alone, and a site's is that within a sphere whose radius is about 0.4 of its atom's shortest bond.", "A label such as La1 counts that element's sites, in the structure's order.", "The polarisation is averaged over about 0.1 eV.", "Moments that are too large can reverse the polarisation's sign, as they do in iron.", "r²SCAN puts the magnetic metals Cr, Fe and Co too low in energy beside many of their compounds, so one that has been made can seem unstable, most of all where that element is among its competing phases.", "In our tests r²SCAN made most magnetic metals' net moments too large, a few by over half. A weak moment can be several times too large, and even a large one may not be real."], "caution": "Some of these results are doubtful; see the notes after them.", "structure": {"cell": {"a": 7.4, "b": 3.931, "c": 10.075, "beta": 104.37}, "sites": [["La", "2e", 0.1417, 0.25, 0.2946], ["La", "2e", 0.268, 0.25, 0.9629], ["La", "2e", 0.6427, 0.25, 0.3453], ["Co", "2e", 0.0377, 0.25, 0.5522], ["Rh", "2e", 0.6218, 0.25, 0.8358]], "relaxed_in": "r²SCAN", "starting_structure": "a calculated one from the Alexandria database"}, "values": {"magnetic_order": "ferromagnetic", "kind_of_order_is_decided_in_this_method": false, "net_moment_μB_per_formula_unit": 1.29, "magnetisation_T": 0.11, "site_moments_μB": {"La1": -0.05, "La2": 0.06, "La3": -0.06, "Co": 1.47}, "spin_polarisation_at_fermi_level_percent": 3, "list_of_orders": [{"order": "spins opposed in none of the Co–Co pairs at 2.23 Å, none at 7.40 Å and all at 9.39 Å", "energy_meV_per_magnetic_atom": -1.2}, {"order": "parallel spins", "energy_meV_per_magnetic_atom": 0}, {"order": "spins opposed in none of the Co–Co pairs at 2.23 Å, all at 7.40 Å and none at 9.39 Å", "energy_meV_per_magnetic_atom": 11.3}, {"order": "spins opposed in none of the Co–Co pairs at 2.23 Å, all at 7.40 Å and all at 9.39 Å", "energy_meV_per_magnetic_atom": 13.0}, {"order": "spins opposed in all of the Co–Co pairs at 2.23 Å, none at 7.40 Å and all at 9.39 Å (0.6 μB on Co)", "energy_meV_per_magnetic_atom": 222}]}, "ground_state": {"method": "r²SCAN", "program": "dft", "energy_above_hull_meV_per_atom": 90}, "notes_on_the_results": {"notes": ["By their coarse meshes of k-points, the list's energies can be several meV off.", "The magnetic order is undecided, since the lowest states are too close to rank with confidence. One of them has opposed spins and no net moment, and the values are for another.", "No state is clearly lower than this one, of those found from 12 collinear starts. The list's distances and energies, per Co, are from rougher runs with fewer k-points, on the structure relaxed from parallel spins. With the full k-points, and relaxed only where that promised a gain, the best other state lies 0.2 meV per Co lower. That is so slight that parallel spins are shown by convention. The list leaves out further states, from +103 up."]}}